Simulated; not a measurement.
{"formula": "ZnFeIrO6", "space_group": "P-31c", "property": "magnetic ground state among collinear orders", "method": {"name": "r²SCAN+U (U = 2.5 eV on Fe)", "program": "dft", "known_error": "On oxides and halides with a U in our tests, it told rightly whether a magnet has a net moment or is an antiferromagnet in 158 of 184, missed measured ordered moments by 0.3 μB on average, and gave an order to 10 of 11 that really have none. Its competing phases and elements may have used one too. Put on one zero, their energies agreed within 0.13 meV per atom in nine of ten, but about one magnetic run in fifty ended in another state."}, "notes": ["The moments are spins alone, and a site's is that within a sphere whose radius is about 0.4 of its atom's shortest bond. That holds only a third to three quarters of a 4d or 5d ion's spin.", "The values with spin–orbit coupling rest on a further run, with no atom moved and the spins started along c. All the others leave it out.", "The ground state's band edges weren't searched for again with spin–orbit coupling, so its gap with that may be too wide. The ground state's two gaps alone don't show whether spin–orbit coupling has inverted the bands.", "The magnetic orders were compared without spin–orbit coupling, which is strong on Ir, and can change which is lowest."], "caution": "Some of these results are doubtful; see the notes after them.", "structure": {"cell": {"a": 5.008, "c": 8.799}, "sites": [["Zn", "2b", 0, 0, 0], ["Fe", "2c", "1/3", "2/3", 0.25], ["Ir", "2d", "2/3", "1/3", 0.25], ["O", "12i", 0.0035, 0.3527, 0.6318]], "relaxed_in": "r²SCAN+U (U = 2.5 eV on Fe)", "starting_structure": "a calculated one from the Alexandria database"}, "values": {"magnetic_order": "antiferromagnetic", "kind_of_order_is_decided_in_this_method": false, "net_moment_μB_per_formula_unit": 0.0, "site_moments_μB": {"Fe": [3.49, -3.49], "Ir": [0.88, -0.88], "O": [0.28, -0.28, 0.14, -0.14]}, "with_spin_orbit": {"sizes_of_spin_moments_μB": {"Fe": 3.49, "Ir": 0.8, "O": {"from": 0.12, "to": 0.26}}}, "without_it_on_the_same_k_points": {"sizes_of_spin_moments_μB": {"Fe": 3.49, "Ir": 0.88, "O": {"from": 0.13, "to": 0.28}}}, "list_of_orders": [{"order": "spins opposed in 1/3 of the Fe–Ir pairs at 2.90 Å and none at 4.38 Å", "energy_meV_per_magnetic_atom": -34}, {"order": "spins opposed in 1/3 of the Fe–Ir pairs at 2.90 Å and half at 4.38 Å", "energy_meV_per_magnetic_atom": -32}, {"order": "the ground state's order (spins opposed in 1/3 of the Fe–Ir pairs at 2.90 Å and all at 4.38 Å)", "energy_meV_per_magnetic_atom": -31}, {"order": "spins opposed in 2/3 of the Fe–Ir pairs at 2.90 Å and all at 4.38 Å (0.6 μB on Ir)", "energy_meV_per_magnetic_atom": -25}, {"order": "Fe opposed to Ir (spins opposed in all of the Fe–Ir pairs at 2.90 Å and all at 4.38 Å) (0.6 μB on Ir)", "energy_meV_per_magnetic_atom": -21}, {"order": "parallel spins", "energy_meV_per_magnetic_atom": 0}]}, "ground_state": {"method": "r²SCAN+U", "program": "dft", "energy_above_hull_meV_per_atom": 120}, "notes_on_the_results": {"notes": ["By their coarse meshes of k-points, the list's energies can be several meV off.", "The magnetic order is undecided, since the states that were compared may fill their orbitals differently. The values are for the one that ends lowest. Spins are opposed in 1/3 of the Fe–Ir pairs at 2.89 Å. The spins form (102) layers 1.0 to 2.1 Å apart, two up and two down.", "This is the lowest state found from 19 collinear starts. The list's distances and energies, per Fe or Ir atom, are from rougher runs with fewer k-points, on the structure relaxed from parallel spins. With the two compared states relaxed and with the full k-points, this state lies 63 meV per Fe or Ir atom below parallel spins. The order that is lowest in the list ends 4.0 meV per Fe or Ir atom above this one. The list leaves out further states, from −18.5 up.", "The starting structure's symmetry leaves electrons in a partly filled degenerate level, which this order's lower symmetry splits. Parallel spins weren't found with it split alike, so the difference between the two isn't a coupling of spins alone.", "In its magnetic order, a distortion strains the crystal by up to 1.7% and shifts atoms by up to 0.08 Å, which is averaged out in the structure that is given. Before that averaging, Fe has 6 O (2 at 1.89, 2 at 1.90 and 2 at 2.03 Å); Ir has 6 O (2 at 1.90, 2 at 1.92 and 2 at 1.94 Å).", "The electrons with a U may settle in several states, and this is the lowest that a search found in this cell.", "The crystal has moments on Ir, which has no U, and in our tests on such compounds so narrow a gap in r²SCAN+U was typically a seventh of HSE06's."]}}